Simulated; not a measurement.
{"formula": "ZrAl2", "space_group": "P6_3/mmc", "property": "surface energy and work function", "of": {"face": "(1 0 -1 0)", "termination": "Zr2Al, with 2 Al at 0.76 Å beneath it as cut"}, "method": {"name": "r²SCAN on a slab", "program": "dft", "known_error": "In our r²SCAN tests, work functions were 0.2 eV too low on average and up to 0.7 (37 faces of 16 crystals), and five elements' mean surface energies within 21% of measurement; compounds' are untested."}, "notes": ["The surface stress is rough: in our test on one face of a metal, it went from 0.8 to 1.9 N/m with the mesh and the thickness.", "The cut breaks 34.7 Zr–Al (3.10 to 3.12 Å), 8.7 Al–Al (2.58 Å) and 8.7 Zr–Zr (3.25 Å) bonds per nm², for the two new faces together.", "The slab is bare and stoichiometric. A learned potential (PET-OMat) chose its cut and starting positions, from which r²SCAN relaxed it. A reconstruction may have been missed, and no other thickness was tried."], "caution": "The crystal's structure or ground state is in some doubt; see the notes after the results.", "values": {"surface_energy_J_per_m2": 1.79, "work_function_eV": 3.83, "tensile_surface_stress_averaged_over_directions_N_per_m": 2.0, "outer_atoms_move_out_from_slab_middle_A": {"Zr": -0.15, "Al": 0.17}}, "structure": {"cell": {"a": 5.283, "c": 8.728}, "sites": [["Zr", "4f", "1/3", "2/3", 0.0646], ["Al", "2a", 0, 0, 0], ["Al", "6h", 0.8292, 0.6584, 0.25]], "relaxed_in": "r²SCAN", "starting_structure": "a calculated one from the Materials Project", "slab": {"atoms": 36, "thickness_A": 13.7, "surface_cell": {"a": 5.28, "b": 8.73, "gamma": 90.0}}}, "ground_state": {"method": "r²SCAN", "program": "dft", "energy_above_hull_meV_per_atom": 0, "magnetic_order": "none"}, "notes_on_the_results": {"notes": ["The remaining notes are on the crystal's structure and ground state.", "Learned potentials relaxed some other structures of this formula and put them higher, and DFT didn't calculate them, so one may still be lower."]}, "run_times": {"this_property": ["The learned potential PET-OMat, first guess at the structure, which DFT may not use (12 atoms): 9 s on 4 vCPUs (AMD EPYC).", "The learned potential PET-OMat, screening and relaxations of candidate slabs, 3 runs (at most 112 atoms): from 57 s (1 face) to 2.6 min (12 faces) on 16 vCPUs (AMD EPYC), summing to 4.7 min.", "r²SCAN relaxation in a fixed cell, 2 runs (cell with vacuum, 5 steps): 51 s (24 atoms, 49 k-points) and 62 s (36 atoms, 35 k-points) on 4 vCPUs.", "r²SCAN relaxation in a fixed cell, 2 runs (cell with vacuum, 5 steps): 60 s (72 atoms, 14 k-points) and 61 s (36 atoms, 28 k-points) on 16 vCPUs (AMD EPYC).", "r²SCAN relaxation in a fixed cell (72 atoms, 16 k-points, cell with vacuum, 5 steps): 7 s on one H100 GPU.", "r²SCAN single point, 6 runs: from 28 s (36 atoms, 77 k-points, cell with vacuum) to 3.3 min (72 atoms, 36 k-points, cell with vacuum) on 16 vCPUs, summing to 7.6 min.", "r²SCAN single point, 4 runs: from 10 s (12 atoms, 968 k-points) to 4.7 min (24 atoms, 576 k-points) on 4 vCPUs, summing to 6.5 min.", "Together these used 4.4 vCPU-hours and 7 s of an H100.", "These runs were for 5 cuts of its faces together."]}}